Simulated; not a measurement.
{"formula": "CaMnO(BO3)", "space_group": "Pnma", "property": "Bader charges", "method": {"name": "r²SCAN+U (U = 1.7 eV on Mn), with Bader's analysis of the density", "program": "our DFT code", "known_error": "In our tests on over 100 crystals, our DFT code's and VASP's mean charges of an element differed by 0.01 e in the median, and by about 0.3 e at most, in perchlorates, where our DFT code's match a calculation with all the electrons."}, "notes": ["Sites are numbered by element in the order of the structure's list, and are given only where an element's atoms differ by 0.05 e or more.", "A Bader charge is not an oxidation state: in a salt it's usually smaller, and in an alloy it also counts how the atoms share the space.", "Our own script averages the atoms' charges, and gives any maximum of the density on a bond between two like atoms of a non-metal or metalloid to those atoms.", "The remaining notes are on the crystal's structure and ground state.", "In our tests on oxides, the gap in r²SCAN with a U missed measured ones by 0.5 eV on average, and was about as often too wide as too narrow.", "r²SCAN+U can choose the wrong magnetic order, or give one to a crystal that really has none."], "caution": "The crystal's structure or ground state is in some doubt; see the notes after the results.", "structure": {"cell": {"a": 5.899, "b": 5.884, "c": 8.81}, "sites": [["Ca", "4c", 0.0264, 0.25, 0.341], ["Mn", "4a", 0, 0, 0], ["B", "4c", 0.1816, 0.25, 0.7303], ["O", "4c", 0.1472, 0.25, 0.0864], ["O", "4c", 0.2205, 0.25, 0.5759], ["O", "8d", 0.1608, 0.0443, 0.8058]], "relaxed_in": "r²SCAN+U (U = 1.7 eV on Mn)", "starting_structure": "a guess, made by putting other elements into another crystal's structure, and relaxing or resizing it with learned potentials"}, "values": {"mean_charges_e": {"Ca": 1.63, "Mn": 1.84, "B": 2.41, "O": -1.47}, "charges_of_unlike_sites_e": {"O1": -1.25, "O2": -1.58, "O3": -1.52}, "mean_basin_volumes_Å3": {"Ca": 12.1, "Mn": 7.9, "B": 1.6, "O": 13.7}}, "ground_state": {"method": "r²SCAN+U", "program": "our DFT code", "energy_above_hull_meV_per_atom": 0, "magnetic_order": "ferromagnetic", "kind_of_order_is_decided_in_this_method": false}, "notes_on_the_results": {"notes": ["The remaining notes are on the crystal's structure and ground state.", "The magnetic order is undecided, since the lowest states are too close to rank with confidence.", "The gap depends on the order: in r²SCAN+U and on the same k-points, another state, with opposed spins and no net moment, has a gap that is 0.20 eV wider."]}, "run_times": {"this_property": ["Our DFT code, r²SCAN+U single point with Bader charges (28 atoms, 160 k-points, spin-polarised): 68 s on 16 vCPUs (AMD EPYC)."]}}